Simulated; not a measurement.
{"formula": "Sc3GaO", "space_group": "Cmcm", "property": "shifts of the vibrations at Γ with pressure", "method": {"name": "harmonic modes at Γ, from force constants by perturbation theory in r²SCAN, in cells with 2% less and more volume, with the shape and atoms relaxed", "program": "The DFT code, with our own scripts for the modes and their slopes", "known_error": "In our only test on a metal, Sb, the slope was nearly twice the measured one, while in 14 insulators without moments, half of 62 measured slopes, all under 10 cm⁻¹ per GPa, were met within 0.4."}, "notes": ["A Grüneisen parameter is −d ln ν/d ln V, and a slope is that times the frequency over the bulk modulus, both at zero pressure and 0 K.", "In our tests, two codes' Grüneisen parameters differed by up to 0.15 for lines above 170 cm⁻¹, and mostly by up to 0.4 for those from 90 to 150, and none under 90 was compared. For a line near 90 cm⁻¹ that pressure softens fast, they were −5.9 and −4.4.", "In our tests on 20 non-magnetic metals in r²SCAN, 1.5 times the k-points along each axis changed the highest line's Grüneisen parameter by 3% or less in 18, and by 10 and 14% in the other two.", "The k-points can move a metal's low modes far: in our tests a denser mesh raised one by half in one metal, and made a large imaginary one real in another."], "caution": "Some of these results are doubtful; see the notes after them.", "structure": {"cell": {"a": 3.355, "b": 11.376, "c": 8.724}, "sites": [["Sc", "4c", 0, 0.0457, 0.25], ["Sc", "8f", 0, 0.3732, 0.0462], ["Ga", "4c", 0, 0.7455, 0.25], ["O", "4a", 0, 0, 0]], "relaxed_in": "r²SCAN", "starting_structure": "a calculated one from the Alexandria database"}, "values": {"highest_mode_slope_cm-1_per_GPa": 7.4, "highest_mode_gruneisen_parameter": 1.96, "least_gruneisen_parameter_of_modes_from_50_cm-1": 0.79, "modes": [{"frequency_cm-1": 112, "symmetry": "B1g", "allowed_in": "Raman", "gruneisen_parameter": 1.2, "slope_cm-1_per_GPa": 1.3, "kinetic_energy_and_motion": "Ga 80%, Sc 20%"}, {"frequency_cm-1": 133, "symmetry": "B1u", "allowed_in": "infrared", "gruneisen_parameter": 0.9, "slope_cm-1_per_GPa": 1.1, "kinetic_energy_and_motion": "Sc 71%, Ga 19%"}, {"frequency_cm-1": 136, "symmetry": "Ag", "allowed_in": "Raman", "gruneisen_parameter": 1.0, "slope_cm-1_per_GPa": 1.2, "kinetic_energy_and_motion": "Ga 86%"}, {"frequency_cm-1": 150, "symmetry": "Ag", "allowed_in": "Raman", "gruneisen_parameter": 1.7, "slope_cm-1_per_GPa": 2.4, "kinetic_energy_and_motion": "Sc 99%"}, {"frequency_cm-1": 152, "symmetry": "Au", "allowed_in": "neither Raman nor infrared", "gruneisen_parameter": 0.9, "slope_cm-1_per_GPa": 1.3, "kinetic_energy_and_motion": "Sc 92%"}, {"frequency_cm-1": 154, "symmetry": "B3g", "allowed_in": "Raman", "gruneisen_parameter": 1.4, "slope_cm-1_per_GPa": 2.1, "kinetic_energy_and_motion": "Ga 81%, Sc 19%"}, {"frequency_cm-1": 161, "symmetry": "B3u", "allowed_in": "infrared", "gruneisen_parameter": 1.6, "slope_cm-1_per_GPa": 2.4, "kinetic_energy_and_motion": "Ga 68%, Sc 29%"}, {"frequency_cm-1": 178, "symmetry": "B2g", "allowed_in": "Raman", "gruneisen_parameter": 2.24, "slope_cm-1_per_GPa": 3.7, "kinetic_energy_and_motion": "Sc 100%"}, {"frequency_cm-1": 188, "symmetry": "B2u", "allowed_in": "infrared", "gruneisen_parameter": 1.43, "slope_cm-1_per_GPa": 2.5, "kinetic_energy_and_motion": "Ga 53%, Sc 45%"}, {"frequency_cm-1": 196, "symmetry": "B1g", "allowed_in": "Raman", "gruneisen_parameter": 2.14, "slope_cm-1_per_GPa": 3.9, "kinetic_energy_and_motion": "Sc 84%, Ga 16%"}, {"frequency_cm-1": 202, "symmetry": "B1u", "allowed_in": "infrared", "gruneisen_parameter": 1.37, "slope_cm-1_per_GPa": 2.6, "kinetic_energy_and_motion": "Sc 52%, Ga 42%"}, {"frequency_cm-1": 210, "symmetry": "B3g", "allowed_in": "Raman", "gruneisen_parameter": 1.82, "slope_cm-1_per_GPa": 3.6, "kinetic_energy_and_motion": "Sc 84%, Ga 16%"}, {"frequency_cm-1": 212, "symmetry": "B2u", "allowed_in": "infrared", "gruneisen_parameter": 1.23, "slope_cm-1_per_GPa": 2.5, "kinetic_energy_and_motion": "Sc 93%"}, {"frequency_cm-1": 230, "symmetry": "B3g", "allowed_in": "Raman", "gruneisen_parameter": 1.48, "slope_cm-1_per_GPa": 3.2, "kinetic_energy_and_motion": "Sc 100%"}, {"frequency_cm-1": 241, "symmetry": "B1g", "allowed_in": "Raman", "gruneisen_parameter": 0.79, "slope_cm-1_per_GPa": 1.8, "kinetic_energy_and_motion": "Sc 96%"}, {"frequency_cm-1": 250, "symmetry": "B2u", "allowed_in": "infrared", "gruneisen_parameter": 1.36, "slope_cm-1_per_GPa": 3.2, "kinetic_energy_and_motion": "Sc 87%"}, {"frequency_cm-1": 259, "symmetry": "B3u", "allowed_in": "infrared", "gruneisen_parameter": 1.18, "slope_cm-1_per_GPa": 2.9, "kinetic_energy_and_motion": "Sc 99%"}, {"frequency_cm-1": 261, "symmetry": "B1u", "allowed_in": "infrared", "gruneisen_parameter": 1.22, "slope_cm-1_per_GPa": 3.0, "kinetic_energy_and_motion": "Sc 87%"}, {"frequency_cm-1": 271, "symmetry": "Ag", "allowed_in": "Raman", "gruneisen_parameter": 1.43, "slope_cm-1_per_GPa": 3.6, "kinetic_energy_and_motion": "Sc 88%"}, {"frequency_cm-1": 292, "symmetry": "Ag", "allowed_in": "Raman", "gruneisen_parameter": 1.49, "slope_cm-1_per_GPa": 4.1, "kinetic_energy_and_motion": "Sc 98%"}, {"frequency_cm-1": 303, "symmetry": "B3g", "allowed_in": "Raman", "gruneisen_parameter": 1.54, "slope_cm-1_per_GPa": 4.4, "kinetic_energy_and_motion": "Sc 97%"}, {"frequency_cm-1": 369, "symmetry": "B1u", "allowed_in": "infrared", "gruneisen_parameter": 2.06, "slope_cm-1_per_GPa": 7.1, "kinetic_energy_and_motion": "O 86%; stretches Sc–O"}, {"frequency_cm-1": 372, "symmetry": "B2u", "allowed_in": "infrared", "gruneisen_parameter": 1.92, "slope_cm-1_per_GPa": 6.7, "kinetic_energy_and_motion": "O 92%; stretches Sc–O"}, {"frequency_cm-1": 386, "symmetry": "Au", "allowed_in": "neither Raman nor infrared", "gruneisen_parameter": 2.27, "slope_cm-1_per_GPa": 8.2, "kinetic_energy_and_motion": "O 92%; stretches Sc–O"}, {"frequency_cm-1": 387, "symmetry": "B1u", "allowed_in": "infrared", "gruneisen_parameter": 2.06, "slope_cm-1_per_GPa": 7.5, "kinetic_energy_and_motion": "O 85%, Sc 15%; stretches Sc–O"}, {"frequency_cm-1": 390, "symmetry": "B2u", "allowed_in": "infrared", "gruneisen_parameter": 1.78, "slope_cm-1_per_GPa": 6.5, "kinetic_energy_and_motion": "O 96%; stretches Sc–O"}, {"frequency_cm-1": 401, "symmetry": "B3u", "allowed_in": "infrared", "gruneisen_parameter": 1.96, "slope_cm-1_per_GPa": 7.4, "kinetic_energy_and_motion": "O 89%; stretches Sc–O"}], "bulk_modulus_GPa": 107, "percent_change_of_axes_for_1_percent_of_volume": {"a": 0.34, "b": 0.4, "c": 0.26}}, "ground_state": {"method": "r²SCAN", "program": "dft", "energy_above_hull_meV_per_atom": 0, "magnetic_order": "none"}, "notes_on_the_results": {"notes": ["If it's really a metal, free electrons largely hide the infrared lines.", "A separate calculation of its harmonic spectrum, by frozen waves, found no imaginary mode at its own wavevectors."]}, "run_times": {"this_property": ["r²SCAN relaxation in a fixed cell, 6 runs (10 atoms, 576 k-points): from 12 s (3 steps) to 41 s (4 steps) on 16 vCPUs, summing to 2.2 min.", "r²SCAN DFPT Γ-point phonons with their ground state, 3 runs (10 atoms, 576 k-points): 14 to 24 min each on 16 vCPUs, summing to 60 min.", "Together these used 17 vCPU-hours."]}}